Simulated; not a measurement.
{"material": "amorphous Hf₅₈Nb₂₀Y₁₂La₁₀ oxide", "family": "amorphous high-κ oxides", "design": {"base": "Hf", "second": "Nb", "second_percent": 20, "third": "Y", "third_percent": 12, "fourth": "La", "fourth_percent": 10, "nitrogen": 0}, "nominal_atomic_percent": {"Hf": 19.4, "La": 3.34, "Nb": 6.69, "O": 66.56, "Y": 4.01}, "method": "One cell of this glass, which learned potentials quenched from the melt and DFT then relaxed. One cell's values scatter about the glass's. Springs kept the hot anions from pairing. So fast a quench leaves more disorder than a real glass has, and the composition may really crystallise or unmix. VASP then calculated the cells in r²SCAN+rVV10 at one k-point, without spin. A cell counts as relaxed if no force is over 0.15 eV/Å. A learned potential proposes how the ions follow a strain or a field, and directions in which it slides are pinned. That can leave one cell's modulus a fifth too high. The moduli are Voigt's averages, an upper bound. Neighbours are counted within 1.32 times the cation's usual distance to its three nearest anions, and their means are over the cations. The mean bond length averages each kind of bond's median. The formation energy is from the elements' crystals and molecules, whose runs had their own cutoff and k-meshes, with no correction. The electrons' responses are plain r²SCAN's. The spectrum is of independent electrons on a finer mesh, with the empty bands raised by HSE06's shift. Tauc's line is fitted where α is 30,000 to 200,000 per cm, and no gap is given where it ends well below the cells' lowest transitions. The index is at 633 nm, from ε∞ in a finite field, with that spectrum's dispersion.", "check_against_measurements": {"summary": "Against measurements on dense films and bulk glasses of oxides and oxynitrides, this method's mean error, and its root-mean-square error in a change, were: density 1% low and 5% (45 cases); Young's modulus 18% low and 21% (29 cases); index 1% high and 3% (34 cases); dielectric constant κ 3% low and 37% (76 cases); Tauc gap 13% low and 23% (31 cases, and 1 with no value). Over amorphous materials of all sorts, they were 1% high and 2% for 50 bond lengths, and 1% high and 13% for 53 coordination numbers. No formation energy or thermal conductivity was compared.", "properties": {"density": {"bar": "met", "least_change_taken_as_resolved": "12%"}, "Young's modulus": {"bar": "missed, with an error in a change of 21% (23% among films), against a bar of 11% and 64% for predicting no change", "least_change_taken_as_resolved": "26%"}, "refractive index": {"bar": "missed, with an error in a change of 4.1% among films, against a bar of 3.5% and 19% for predicting no change", "least_change_taken_as_resolved": "7%"}, "dielectric constant κ": {"bar": "missed, with an error in a change of 37% (45% among films), against a bar of 15% and 90% for predicting no change", "least_change_taken_as_resolved": "57%"}, "Tauc gap": {"bar": "missed, with an error in a change of 23%, against a bar of 9% and 39% for predicting no change", "least_change_taken_as_resolved": "26%"}, "mean bond length": {"bar": "missed, with an error in a change of 2.7% among films, against a bar of 2% and 22% for predicting no change", "least_change_taken_as_resolved": "4%"}, "mean coordination number": {"bar": "missed, with an error in a change of 13% (15% among films), against a bar of 10% and 69% for predicting no change", "least_change_taken_as_resolved": "17%"}}}, "atoms_in_the_cell": {"Hf": 19, "La": 3, "Nb": 7, "O": 66, "Y": 4}, "density_g_per_cm3": 7.881, "youngs_modulus_gpa": 119.033, "mean_coordination": 6.667, "mean_bond_length_angstrom": 2.167, "formation_energy_ev_per_atom": -3.575, "static_dielectric_constant": 22.755, "refractive_index": 2.151, "tauc_gap_ev": 4.184, "bulk_modulus_gpa": 92.201, "shear_modulus_gpa": 46.322, "electronic_dielectric_constant": 4.466, "hse06_gap_between_levels_at_gamma_ev": 4.205, "failures": [], "structure_from_the_learned_potential": {"cubic_cell_side_angstrom": 10.795, "positions_angstrom": {"Hf": [[4.796, 7.637, 1.168], [9.319, 3.766, 1.067], [2.296, 1.904, 3.064], [10.311, 3.305, 4.224], [6.052, 9.06, 4.923], [7.98, 8.991, 1.72], [2.848, 9.147, 3.547], [8.204, 6.597, 9.687], [10.527, 0.383, 1.423], [10.467, 2.495, 8.93], [4.83, 1.21, 4.787], [7.705, 1.348, 3.132], [2.994, 9.004, 9.946], [6.308, 9.302, 8.778], [1.913, 5.911, 9.586], [2.305, 2.565, 10.649], [10.271, 6.131, 7.043], [0.472, 8.165, 1.396], [2.402, 8.551, 6.718]], "La": [[9.946, 8.907, 4.591], [2.267, 3.826, 6.41], [7.875, 6.004, 3.333]], "Nb": [[7.242, 1.691, 9.386], [7.431, 3.36, 6.525], [7.059, 6.545, 6.767], [3.675, 0.77, 8.276], [4.987, 4.337, 8.833], [4.404, 6.192, 4.081], [0.834, 0.549, 6.279]], "O": [[7.838, 4.908, 5.518], [9.675, 9.48, 0.656], [8.654, 5.526, 0.448], [8.386, 5.43, 7.948], [7.863, 10.722, 8.954], [4.101, 2.678, 9.164], [6.73, 0.132, 4.589], [3.409, 9.175, 1.385], [3.529, 0.267, 3.16], [3.254, 1.515, 6.586], [4.073, 5.921, 2.121], [5.21, 9.174, 10.489], [2.926, 5.233, 4.488], [8.632, 2.71, 10.188], [6.036, 2.386, 5.91], [3.675, 2.441, 1.453], [10.415, 0.792, 9.956], [4.761, 8.142, 3.26], [6.495, 3.115, 8.367], [7.594, 8.472, 3.726], [1.736, 2.22, 8.785], [9.75, 4.706, 2.888], [0.326, 2.248, 6.86], [3.374, 5.138, 8.188], [1.082, 9.147, 10.481], [1.597, 9.769, 5.143], [8.752, 7.173, 5.97], [1.821, 10.448, 7.717], [10.104, 10.41, 6.594], [5.724, 4.903, 3.64], [9.88, 7.323, 8.809], [6.846, 10.596, 1.718], [0.79, 1.492, 4.477], [6.454, 7.055, 8.578], [5.705, 1.824, 3.004], [3.501, 7.099, 10.503], [9.699, 2.04, 2.267], [0.82, 6.39, 0.473], [5.869, 4.942, 7.084], [8.51, 2.474, 4.745], [0.649, 4.95, 8.262], [4.02, 9.444, 8.132], [9.631, 7.677, 2.484], [5.976, 6.889, 5.204], [3.5, 2.697, 4.41], [3.232, 0.393, 10.152], [1.746, 7.481, 2.886], [5.558, 0.552, 8.354], [3.387, 7.659, 5.272], [1.45, 1.349, 1.253], [0.027, 4.658, 5.611], [0.63, 7.58, 6.301], [8.698, 2.42, 7.641], [5.635, 4.887, 10.436], [6.76, 7.334, 1.422], [2.103, 7.671, 8.512], [2.683, 4.521, 0.082], [6.725, 8.736, 6.801], [4.328, 10.059, 5.269], [0.882, 9.869, 2.553], [7.553, 3.309, 1.989], [1.209, 3.579, 3.009], [9.094, 10.524, 2.944], [0.268, 3.399, 10.695], [7.854, 8.547, 10.067], [6.122, 1.779, 0.012]], "Y": [[1.913, 5.384, 2.14], [4.765, 0.361, 1.211], [5.45, 3.729, 1.712], [9.898, 9.563, 9.213]]}}, "structure_relaxed_by_dft": {"cubic_cell_side_angstrom": 10.734, "positions_angstrom": {"Hf": [[4.762, 7.59, 1.136], [9.309, 3.742, 1.093], [2.262, 1.852, 3.032], [10.277, 3.219, 4.305], [6.008, 9.002, 4.892], [7.946, 8.927, 1.721], [2.805, 9.084, 3.537], [8.126, 6.547, 9.68], [10.466, 0.366, 1.357], [10.379, 2.563, 8.835], [4.806, 1.188, 4.724], [7.671, 1.352, 3.083], [2.963, 8.964, 9.886], [6.264, 9.251, 8.724], [1.856, 5.873, 9.526], [2.289, 2.513, 10.53], [10.19, 6.087, 6.994], [0.495, 8.108, 1.412], [2.404, 8.478, 6.695]], "La": [[9.906, 8.946, 4.607], [2.288, 3.851, 6.339], [7.887, 5.965, 3.309]], "Nb": [[7.208, 1.706, 9.328], [7.344, 3.35, 6.484], [7.019, 6.538, 6.742], [3.66, 0.727, 8.194], [4.926, 4.374, 8.768], [4.399, 6.156, 4.029], [0.961, 0.632, 6.337]], "O": [[7.809, 4.895, 5.505], [9.632, 9.366, 0.66], [8.655, 5.525, 0.516], [8.301, 5.393, 7.919], [7.812, 10.675, 8.919], [3.992, 2.694, 8.972], [6.685, 0.14, 4.544], [3.349, 9.113, 1.36], [3.538, 0.244, 3.149], [3.072, 1.448, 6.505], [4.073, 5.856, 2.072], [5.174, 9.14, 10.452], [2.925, 5.192, 4.446], [8.573, 2.786, 10.106], [5.921, 2.4, 5.888], [3.619, 2.447, 1.436], [10.267, 0.83, 9.952], [4.743, 8.119, 3.22], [6.418, 3.128, 8.323], [7.551, 8.427, 3.711], [1.622, 2.04, 8.67], [9.714, 4.624, 2.93], [0.255, 2.36, 6.653], [3.325, 5.192, 8.087], [1.07, 9.166, 10.459], [1.603, 9.739, 5.182], [8.72, 7.154, 5.936], [1.918, 10.298, 7.77], [10.197, 10.389, 6.779], [5.708, 4.856, 3.637], [9.819, 7.246, 8.795], [6.837, 10.557, 1.674], [0.771, 1.386, 4.446], [6.372, 7.024, 8.539], [5.663, 1.819, 2.951], [3.454, 7.05, 10.427], [9.667, 2.007, 2.254], [0.813, 6.333, 0.49], [5.787, 4.936, 7.015], [8.424, 2.454, 4.732], [0.573, 4.819, 8.25], [4.081, 9.324, 8.096], [9.608, 7.645, 2.531], [5.943, 6.852, 5.173], [3.461, 2.666, 4.38], [3.269, 0.425, 10.07], [1.787, 7.396, 2.877], [5.545, 0.556, 8.247], [3.394, 7.606, 5.232], [1.461, 1.297, 1.211], [0.059, 4.704, 5.565], [0.641, 7.52, 6.273], [8.617, 2.392, 7.595], [5.635, 4.917, 10.356], [6.724, 7.271, 1.405], [2.028, 7.638, 8.496], [2.717, 4.473, 0.001], [6.737, 8.687, 6.757], [4.3, 10.005, 5.296], [0.896, 9.799, 2.587], [7.524, 3.284, 1.971], [1.197, 3.528, 3.051], [9.048, 10.46, 2.918], [0.31, 3.378, 10.638], [7.796, 8.496, 10.018], [6.053, 1.816, 10.731]], "Y": [[1.918, 5.298, 2.123], [4.751, 0.36, 1.204], [5.417, 3.723, 1.68], [9.863, 9.52, 9.134]]}}, "run_times": ["melt and quench on the learned potential PET-MAD-S 1.6 (with VASP's single points, to correct its pressure), 6 runs (98 to 102 atoms): 9,888 to 12,669 s each on 4 vCPUs (AMD EPYC).", "r²SCAN+rVV10 relaxation in VASP, 6 runs (98 to 102 atoms): 501 to 990 s each on 16 vCPUs (AMD EPYC, Intel Xeon).", "r²SCAN response to a field in VASP, 4 runs (98 to 102 atoms): 2,130 to 3,770 s each on 16 vCPUs (AMD EPYC, Intel Xeon).", "r²SCAN+rVV10 force constants in VASP, 4 runs (98 to 102 atoms): 706 to 1,027 s each on 16 vCPUs (AMD EPYC, Intel Xeon).", "r²SCAN+rVV10 elastic constants in VASP, 6 runs (98 to 102 atoms): 1,049 to 4,305 s each on 16 vCPUs (AMD EPYC, Intel Xeon).", "HSE06 levels in VASP, 4 runs (98 to 102 atoms): 211 to 419 s each on 16 vCPUs (AMD EPYC, Intel Xeon).", "r²SCAN optical spectrum in VASP, 4 runs (98 to 102 atoms): 816 to 1,978 s each on 16 vCPUs (AMD EPYC, Intel Xeon)."]}